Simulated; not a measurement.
{"formula": "Mg2Rh3Ga5", "space_group": "C2/c", "property": "Bader charges", "method": {"name": "r²SCAN, with Bader's analysis of the density", "program": "our DFT code", "known_error": "In our tests on over 100 crystals, our DFT code's and VASP's mean charges of an element differed by 0.01 e in the median, and by about 0.3 e at most, in perchlorates, where our DFT code's match a calculation with all the electrons."}, "notes": ["Sites are numbered by element in the order of the structure's list, and are given only where an element's atoms differ by 0.05 e or more.", "A Bader charge is not an oxidation state: in a salt it's usually smaller, and in an alloy it also counts how the atoms share the space.", "Our own script averages the atoms' charges, and gives any maximum of the density on a bond between two like atoms of a non-metal or metalloid to those atoms.", "Electrons between the atoms, as in an electride, count as an atom's unless the density has a maximum there."], "values": {"mean_charges_e": {"Mg": 1.6, "Rh": -1.18, "Ga": 0.07}, "charges_of_unlike_sites_e": {"Rh1": -0.74, "Rh2": -1.39, "Ga1": 0.23, "Ga2": -0.04, "Ga3": 0.09}, "mean_basin_volumes_Å3": {"Mg": 6.2, "Rh": 21.6, "Ga": 16.2}}, "structure": {"cell": {"a": 9.913, "b": 12.021, "c": 5.454, "beta": 103.91}, "sites": [["Mg", "8f", 0.1124, 0.2188, 0.0729], ["Rh", "4e", 0, 0.4847, 0.25], ["Rh", "8f", 0.1572, 0.1451, 0.5694], ["Ga", "4e", 0, 0.0011, 0.25], ["Ga", "8f", 0.1236, 0.3469, 0.5962], ["Ga", "8f", 0.2213, 0.4561, 0.0546]], "relaxed_in": "r²SCAN", "starting_structure": "a calculated one from the Alexandria database"}, "ground_state": {"method": "r²SCAN", "program": "our DFT code", "energy_above_hull_meV_per_atom": 90, "magnetic_order": "none"}, "run_times": {"this_property": ["Our DFT code, r²SCAN single point with Bader charges (20 atoms, 288 k-points): 62 s on 16 vCPUs (Intel Xeon)."]}}